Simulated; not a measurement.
{"formula": "Li2La2Sb2S", "space_group": "I4/mmm", "property": "spin–orbit splittings at the band edges", "method": {"name": "r²SCAN with spin–orbit coupling", "program": "dft", "known_error": "In our tests on 11 semiconductors with no atom heavier than tellurium, r²SCAN's split-off energies were typically 5% under the measured ones (in Carrier and Wei, arXiv:cond-mat/0403409), while its gaps are usually too narrow, and its spin splittings have had only one test against measurement (Sakano et al., arXiv:1205.3005)."}, "notes": ["The bands, and so the gap, were made self-consistent with spin–orbit coupling, with no atom moved."], "caution": "The crystal's structure or ground state is in some doubt; see the notes after the results.", "values": {"r²SCAN_gap_without_the_coupling_eV": 0.11, "r²SCAN_gap_with_the_coupling_eV": 0.0}, "structure": {"cell": {"a": 4.65, "c": 17.472}, "sites": [["Li", "4c", 0, 0.5, 0], ["La", "4e", 0, 0, 0.163], ["Sb", "4e", 0, 0, 0.3537], ["S", "2a", 0, 0, 0]], "relaxed_in": "r²SCAN+rVV10", "starting_structure": "a calculated one from the Alexandria database"}, "ground_state": {"method": "r²SCAN+rVV10", "program": "dft", "energy_above_hull_meV_per_atom": 77, "magnetic_order": "none"}, "notes_on_the_results": {"notes": ["With the coupling any gap is under 0.05 eV in this functional, so there are no band edges to tell of.", "The remaining notes are on the crystal's structure and ground state.", "In r²SCAN+rVV10, a gap as narrow as this crystal's is often half the real one, or less."]}, "run_times": {"this_property": ["r²SCAN single point, 2 runs (7 atoms): 6 s (75 k-points) and 8 s (243 k-points) on 4 vCPUs (Intel Xeon).", "r²SCAN single point with band energies, 3 runs (7 atoms, 147 k-points): from 6 s (bands at 3 k-points) to 12 s (bands at 66 k-points) on 4 vCPUs (Intel Xeon), summing to 25 s.", "r²SCAN+SOC single point with band energies (7 atoms, 72 k-points, with a search for the band edges over many further k-points): 11 s on 16 vCPUs (Intel Xeon).", "Together these used 5.5 vCPU-minutes."]}}